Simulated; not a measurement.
{"formula": "HfNbMnFe", "space_group": "F-43m", "property": "plasma frequency and Fermi velocity", "method": {"name": "r²SCAN", "program": "The DFT code and BoltzTraP2 26.3.1", "known_error": "In our tests on 28 metals, its plasma frequencies missed the measured ones by 13% in the median and were mostly too high, most of all in the magnets Fe and FeSn, at 1.7 and 2.6 times the measured."}, "notes": ["BoltzTraP2 interpolated the bands from 168 irreducible k-points. The sums over the Fermi surface are at 300 K, without spin–orbit coupling. The plasma frequency is Drude's, unscreened. All electrons are taken to have one mean free path λ, which isn't calculated. Correlations that make electrons heavier are left out.", "These are the figures of the magnetic order that is given, and can change much with that order.", "The remaining notes are on the crystal's structure and ground state.", "r²SCAN puts the magnetic metals Cr, Fe and Co too low in energy beside many of their compounds, so one that has been made can seem unstable, most of all where that element is among its competing phases.", "r²SCAN can give a metal moments that are too large, or that the real one lacks, and can choose the wrong order."], "structure": {"cell": {"a": 6.181}, "sites": [["Hf", "4a", 0, 0, 0], ["Nb", "4b", 0.5, 0.5, 0.5], ["Mn", "4c", 0.25, 0.25, 0.25], ["Fe", "4d", 0.75, 0.75, 0.75]], "relaxed_in": "r²SCAN", "starting_structure": "a calculated one from the Alexandria database"}, "values": {"plasma_frequency_eV": 2.48, "rms_fermi_velocity_1e5_m_per_s": 3.22, "resistivity_times_mean_free_path_1e-16_ohm_m2": 28.2}, "ground_state": {"method": "r²SCAN", "program": "dft", "energy_above_hull_meV_per_atom": 162, "magnetic_order": "antiferromagnetic"}, "notes_on_the_results": {"notes": ["On their own k-mesh, these sums have 0.34 states per eV and atom at the Fermi level."]}, "run_times": {"this_property": ["r²SCAN single point with band energies, 3 runs (8 atoms, 2,048 k-points, spin-polarised): from 39 s (bands at 75 k-points) to 47 s (bands at 168 k-points) on 16 vCPUs (AMD EPYC), summing to 2.2 min.", "BoltzTraP2, band interpolation and Boltzmann transport, 2 runs (8 atoms, 16 bands): 8 s (75 irreducible k-points) and 10 s (168 irreducible k-points) on 4 vCPUs (AMD EPYC).", "Together these used 36 vCPU-minutes."]}}